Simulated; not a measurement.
{"formula": "Cu2CdSiTeSe3", "space_group": "Cm", "property": "barrier to an ion's migration", "of": {"ion": "Cu", "charge": 1, "mechanism": "interstitial", "path": "the easiest"}, "method": {"name": "r²SCAN in a supercell, on paths from nudged elastic bands in the learned potential PET-MAD", "program": "The DFT code, with UPET 0.3.1 and ASE 3.30 for the paths", "known_error": "For insulators' own interstitials we have compared only four barriers with measurements, and plain r²SCAN was 0.2 to 0.4 eV too low for F in three fluorites, and 0.06 for Ag in AgBr."}, "notes": ["The barrier is the least energy, above the lowest form of one isolated interstitial, at which the hops that were found join into an endless path. The energy to make the interstitial, its binding to other defects, and zero-point motion are left out.", "The supercell has 64 atoms and repeats every 11.7 Å, with the crystal's lattice held. The interstitial is made by adding Cu⁺, against a uniform background charge, so no polaron goes with it.", "The potential's own figures and the hops' lengths come from structures that the learned potential PET-MAD relaxed and DFT didn't. The potential was trained on r²SCAN, and has no notion of charge.", "The search follows a limited number of forms and hops, and can miss a lower path.", "Fixed settings of the search for hops, unless a run says otherwise: BFGS relaxes the defect's forms to 0.015 eV/Å or for 150 steps, whichever comes first. Each hop is first relaxed halfway along, in up to 5 of the roomiest ways past the atoms in between. Only hops that may bear on a barrier, and a few more, get a band, by one of those ways. Another way gets one only if its middle lies below that band's top, so a lower way can be missed. A band starts with 5 to 9 images between its ends, and has springs of 1 eV/Å² and the improved tangent. FIRE moves it to 0.3 eV/Å or for 25 steps, and then, with its top image climbing and looser limits for the others, to 0.04 eV/Å or for 80 steps. A band that passes a resting place is split there. A top image that hasn't settled is then moved on its own, by BFGS. A hop is given up if its ends relax to other places, if over 0.12 eV/Å is left on its top image, or if an atom jumps over 2.2 Å between images. In a larger cell BFGS relaxes each form and saddle to 0.01 eV/Å or for 110 steps, with a saddle kept from moving along its unstable mode, or along its band if none is found. It counts as lost there if its fastest atom's distance to one of its 4 nearest neighbours changes by over 0.3 Å. Any band still running 120 minutes into the search is stopped, and so is any relaxation at 180 minutes.", "Fixed settings of the denser bands in PET-MAD: up to 12 hops that still have no saddle, and may decide the easiest path or the barrier that was asked for, get such bands from two starts, and keep the lower. Those have 7 to 35 images between their ends, whatever number the run has set, and springs of 5 eV/Å². FIRE moves them whole for up to 250 steps, and only then do their top images climb, by BFGS. They are given up 220 minutes into the search, and in this potential the search's other two limits on time are 180 minutes longer than usual.", "Fixed settings of DFT's correction of a hop: it takes up to 10 quasi-Newton steps, which start from the potential's force constants and move no atom over 0.2 Å. They end once the next is predicted to change the energy by under 0.02 eV, or 0.06 after the last that is allowed, and that change is added. A saddle whose first forces reach 0.15 eV/Å (rms) is also tested by a step off it, if any step is left.", "The values leave out spin–orbit coupling.", "The remaining notes are on the crystal's structure and ground state.", "r²SCAN puts Cu's and Ag's filled d levels too high, so such a compound's gap is typically 0.6 to 1.1 eV too narrow, and can close."], "caution": "Some of these results are doubtful; see the notes after them.", "values": {"barrier_eV": 0.13, "path_crosses_the_crystal": "along a", "hops_calculated_in_DFT": [{"between": "form A and form B", "length_Å": 2.7, "saddle_above_the_lowest_form_eV": 0.13}, {"between": "form A and form B", "length_Å": 2.84, "saddle_above_the_lowest_form_eV": 0.13}], "energy_above_the_lowest_form_eV": {"form A": 0.0, "form B": 0.11}, "neighbours_of_the_moving_ion": {"at_the_limiting_saddle": "1 Si at 2.53 Å, 4 Se at 2.71 to 3.00 Å and 2 Cu at 2.50 to 2.54 Å", "nearest_other_atom_there": "Te at 2.72 Å", "nearest_Si_there_had_they_not_moved": "2.45 Å"}, "by_the_learned_potential_alone": {"barrier_without_size_correction_eV": 0.32, "energies_along_the_limiting_hop_without_size_correction_eV": [0.0, 0.07, 0.12, 0.21, 0.29, 0.32, 0.31], "limiting_hop_bows_by_Å": 0.4}}, "structure": {"cell": {"a": 8.287, "b": 8.237, "c": 6.878, "beta": 126.03}, "sites": [["Cu", "4b", 0, 0.2373, 0], ["Cd", "2a", 0.4943, 0, 0.4776], ["Si", "2a", 0.9767, 0, 0.4798], ["Te", "2a", 0.3524, 0, 0.7599], ["Se", "2a", 0.8913, 0, 0.7448], ["Se", "4b", 0.3576, 0.2779, 0.2237]], "relaxed_in": "r²SCAN", "starting_structure": "a calculated one from the Open Quantum Materials Database"}, "ground_state": {"method": "r²SCAN", "program": "dft", "energy_above_hull_meV_per_atom": 21, "magnetic_order": "none"}, "notes_on_the_results": {"notes": ["As the potential relaxes it in this supercell, without DFT, the interstitial can rest in several forms. Form A is at (0.75, 0.25, 0.49), with 3 Se at 2.55 to 2.63 Å, 1 Te at 2.65 Å, 2 Si at 2.92 to 3.10 Å and 2 Cu at 2.63 Å. Form B, which is 0.31 eV higher, is at (0.15, 0.20, 0.82), with 2 Se at 2.49 to 2.52 Å, 1 Si at 2.63 Å, 1 Te at 2.66 Å and 2 Cu at 2.40 to 2.45 Å. Form C, which is 0.33 eV higher, is at (0.63, 0.50, 0.27), with 1 Si at 2.50 Å, 1 Te at 2.66 Å, 1 Cd at 2.67 Å, 4 Se at 2.72 to 3.06 Å and 2 Cu at 2.43 to 2.48 Å. Form D, which is 0.42 eV higher, is at (0.13, 0.50, 0.17), with 2 Se at 2.51 Å, 1 Si at 2.50 Å, 1 Te at 2.58 Å and 2 Cu at 2.44 Å.", "For the lowest interstitial and the other form, DFT's energy is that of a structure which the potential relaxed and DFT didn't, since DFT's forces on it were already small.", "The barrier isn't corrected for the strain between the defect and its periodic copies, which is often worth 0.1 eV. The potential's correction, from a cell of 320 atoms (21.4 Å), wasn't applied, since not every form and saddle could be followed into that cell.", "On the potential's interstitial and saddle, r²SCAN found forces of 0.04 eV/Å (rms). Relaxing the saddle in r²SCAN moved atoms by up to 0.10 Å. That took 1 step for the saddle.", "Of 34 candidate hops, the potential has a finished band for 20. The search dropped 4 of the 34 beforehand, for lying over about 5 eV halfway or for sliding to another resting place. With no correction for the cell's size, it has the limiting hop's top at 0.32 eV. The lowest hops that this calculation left to the potential are one from form A to form C, of 2.48 Å, with its top at 0.33 eV; one from form B to form C, in which 2 atoms move together, by 2.56 and 2.23 Å, at 0.39 eV; one from form A to form B, in which 2 atoms move together, by 2.74 and 2.23 Å, at 0.40 eV. Those with no finished band include one from form B to form D, in which 2 atoms move, by 2.46 and 2.38 Å, whose roughly relaxed middle lies at 0.38 eV (though its saddle is probably over 0.42).", "By the potential alone, on structures that it relaxed and with its size corrections, joining hops into one network in the ab plane takes 0.01 eV more than its own easiest path. That path's saddle has no such correction, and can be 0.2 eV off, or more if it was lost in the larger cell by sliding towards a lower way.", "Joining hops into one network in all three directions takes 0.32 eV, by a calculation that rests partly on structures which only the potential relaxed.", "In the supercell the potential has 0.32 eV for the saddle that limits its own easiest path, and on the same structures, with no atom moved, a second potential, PET-OMat, has 0.10 eV."]}, "run_times": {"this_property": ["The learned potential PET-MAD, relaxations and nudged elastic bands for an interstitial's hops, then single points of the smaller cell in PET-OMat (65 atoms, at least 20 paths, minima and saddles relaxed again with 321 atoms): 66 min on 16 vCPUs (AMD EPYC).", "The learned potential PET-MAD, finite-difference Hessian to precondition DFT's steps, 4 runs (65 atoms): 66 to 70 s each on 4 vCPUs (AMD EPYC), summing to 4.6 min.", "r²SCAN single point, 6 runs (65 atoms, 4 k-points, charged cell): 21 to 28 s each on 16 vCPUs (AMD EPYC), summing to 2.3 min.", "Together these used 19 vCPU-hours."]}}